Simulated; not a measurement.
{"formula": "SrGa4O7", "space_group": "C2/c", "property": "Bader charges", "method": {"name": "r²SCAN, with Bader's analysis of the density", "program": "our DFT code", "known_error": "In our tests on over 100 crystals, our DFT code's and VASP's mean charges of an element differed by 0.01 e in the median, and by about 0.3 e at most, in perchlorates, where our DFT code's match a calculation with all the electrons."}, "notes": ["A Bader charge is not an oxidation state: in a salt it's usually smaller, and in an alloy it also counts how the atoms share the space.", "Our own script averages the atoms' charges, and gives any maximum of the density on a bond between two like atoms of a non-metal or metalloid to those atoms.", "The remaining notes are on the crystal's structure and ground state.", "The gap in r²SCAN is typically 20 to 30% too narrow, by our tests."], "values": {"mean_charges_e": {"Sr": 1.67, "Ga": 1.94, "O": -1.35}, "mean_basin_volumes_Å3": {"Sr": 17.9, "Ga": 8.9, "O": 16.7}}, "structure": {"cell": {"a": 13.488, "b": 9.214, "c": 5.712, "beta": 105.81}, "sites": [["Sr", "4e", 0, 0.1869, 0.25], ["Ga", "8f", 0.1195, 0.4396, 0.7595], ["Ga", "8f", 0.1684, 0.0881, 0.7971], ["O", "4e", 0, 0.4651, 0.25], ["O", "8f", 0.1163, 0.0456, 0.053], ["O", "8f", 0.1205, 0.2576, 0.6466], ["O", "8f", 0.1887, 0.4375, 0.0946]], "relaxed_in": "r²SCAN", "starting_structure": "a measured one from the Crystallography Open Database"}, "ground_state": {"method": "r²SCAN", "program": "our DFT code", "energy_above_hull_meV_per_atom": 4, "magnetic_order": "none"}, "run_times": {"this_property": ["Our DFT code, r²SCAN single point with Bader charges (24 atoms, 135 k-points): 15 s on 16 vCPUs (AMD EPYC)."]}}